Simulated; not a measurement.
{"formula": "Ca3Zn3Te2O12", "space_group": "Ia-3d", "property": "relaxed structure and formation energy", "method": {"name": "r²SCAN", "program": "dft", "known_error": "On oxides and halides in our tests, it missed measured formation enthalpies by 0.07 eV per atom and volumes by 1% on average. Its competing phases and elements may have used any of our builds. Put on one zero, their energies agreed within 0.13 meV per atom in nine of ten, but about one magnetic run in fifty ended in another state."}, "notes": ["A learned potential took the relaxation's first steps, and DFT finished it. No distortion of lower symmetry was looked for, except any that an order of spins or orbitals brings, so the crystal may be unstable against one.", "The values with spin–orbit coupling rest on a further run, with no atom moved. All the others leave it out.", "The hull is built from a list of measured and predicted phases of these elements, in the same method. Most of those were relaxed by a learned potential and then loosely by DFT, which in a few left the potential's cell as it was.", "The formation energy is relative to fcc Ca, hcp Zn, trigonal Te and O₂ molecules.", "The gap in r²SCAN is typically 20 to 30% too narrow, by our tests."], "structure": {"cell": {"a": 12.575}, "sites": [["Ca", "24c", 0.125, 0, 0.25], ["Zn", "24d", 0.375, 0, 0.25], ["Te", "16a", 0, 0, 0], ["O", "96h", 0.0268, 0.0499, 0.6429]], "relaxed_in": "r²SCAN", "before_relaxation": {"source": "a measured one from the Crystallography Open Database", "space_group": "Ia-3d", "cell": {"a": 12.632}, "sites": [["Ca", "24c", 0.125, 0, 0.25], ["Zn", "24d", 0.375, 0, 0.25], ["Te", "16a", 0, 0, 0], ["O", "96h", 0.0258, 0.0479, 0.6426]]}}, "values": {"formation_energy_eV_per_atom": -2.105, "energy_above_hull_meV_per_atom": 0, "cohesive_energy_eV_per_atom": 4.57, "band_gap_eV": 3.03, "gap_is_direct": true, "least_direct_gap_eV": 3.03, "density_g_per_cm3": 5.1, "volume_Å3_per_atom": 12.43, "magnetic_order": "none", "formation_energy_with_spin_orbit_eV_per_atom": -2.098, "band_gap_with_spin_orbit_eV": 3.03, "least_direct_gap_with_spin_orbit_eV": 3.03, "dimensions_of_bonding": 3, "is_polar": false, "nearest_neighbours_Å": {"Te–O": 1.93, "Zn–O": 1.93, "Ca–O": 2.42}, "neighbours": {"Ca": "8 O (4 at 2.42 and 4 at 2.55 Å)", "Zn": "4 O at 1.93 Å [ZnO₄ tetrahedron, angles 101 to 114°]", "Te": "6 O at 1.93 Å [TeO₆ octahedron, angles 85 to 95°]", "O": "1 Te at 1.93 Å, 1 Zn at 1.93 Å (Te–O–Zn 131°) and 2 Ca at 2.42 and 2.55 Å"}, "shortest_distances_of_other_pairs_Å": {"Ca–Zn": 3.14, "Ca–Ca": 3.85, "Zn–Zn": 3.85}, "lowest_mixture_of_other_formulas": [{"formula": "Ca3TeO6", "space_group": "R-3", "share_of_atoms": 0.5, "formation_energy_eV_per_atom": -2.62, "structure_is_by_analogy": true}, {"formula": "Zn3TeO6", "space_group": "C2/c", "share_of_atoms": 0.5, "formation_energy_eV_per_atom": -1.472, "structure_is_by_analogy": true}], "energy_above_that_mixture_meV_per_atom": -59}, "measured": ["Measured at an unlisted temperature: a = 12.632 Å (Jarosch and Zemann, Mineralogy and Petrology, 1989; COD 9012395). The relaxed volume is 1.4% smaller. In the measured cell, the relaxed fractional coordinates put every atom within 0.03 Å of its measured place.", "Measured: volume 12.60 Å³/atom (diffraction)."], "notes_on_the_results": {"notes": ["Through its 8 O, Ca shares edges with 4 Ca, 2 Zn and 4 Te, and corners with 4 Zn. Through its 4 O, Zn shares edges with 2 Ca, and corners with 4 Ca and 4 Te. Through its 6 O, Te shares edges with 6 Ca, and corners with 6 Zn.", "Learned potentials relaxed some other structures of this formula and put them higher, and DFT didn't calculate them. The nearest is in space group I4_132, and is estimated to lie about 135 meV per atom higher.", "The relaxed crystal is itself among the listed phases, one from the Materials Project, and the Materials Project or the COD lists a sample in its space group.", "No moments survive from a start with parallel spins.", "The band gap is direct, at Γ."]}, "run_times": {"relaxation_and_ground_state": ["The learned potential PET-MAD, first guess at the structure, which DFT may not use (80 atoms): 18 s on 4 vCPUs (Intel Xeon).", "r²SCAN single point, 2 runs (80 atoms): 20 s (4×4×4 k-mesh) and 24 s (3×3×3 k-mesh, spin-polarised) on 16 vCPUs (AMD EPYC).", "r²SCAN single point (80 atoms, 2×2×2 k-mesh): 26 s on 4 vCPUs (Intel Xeon).", "r²SCAN relaxation (80 atoms, 3×3×3 k-mesh, 5 steps): 21 s on 16 vCPUs (AMD EPYC).", "r²SCAN single point with band energies, 2 runs (80 atoms, 3×3×3 k-mesh): 7 s (bands at 2 k-points) and 19 s (bands at 8 k-points) on 16 vCPUs (AMD EPYC).", "r²SCAN+SOC single point with band energies, 2 runs (80 atoms, 2×2×2 k-mesh, bands at 5 k-points): 56 to 60 s each on 16 vCPUs (AMD EPYC).", "Together these used 58 vCPU-minutes."]}}